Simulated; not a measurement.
{"formula": "TlBr", "space_group": "Pm-3m", "property": "relaxed structure and ground state", "method": {"name": "BEEF-vdW", "program": "VASP 6.6.1", "in_general": "The crystal is relaxed with density functional theory in VASP, a plane-wave PAW code, using BEEF-vdW, a nonlocal van der Waals functional that was trained on molecules, solids and surfaces, with spin. DFT starts from a learned potential's guess (PET-MAD or PET-OMat) where that lies near the starting structure, and from the starting structure too where the guess goes far. A few collinear magnetic orders are tried wherever a moment survives, and the relaxation keeps the starting symmetry unless such an order lowers it. All this is at 0 K, for perfectly ordered crystals, without zero-point energy, spin–orbit coupling or a Hubbard U. VASP gives the energies, forces and stresses, and our own optimiser moves the atoms and the cell, with the stress corrected for the finite cutoff.", "caveats": ["Spin–orbit coupling, which is left out, may narrow this gap. In our tests on 202 insulators with thallium, pooled over methods from PBE and r²SCAN to hybrids and G₀W₀, it took 0.15 eV off the gap in the median, and up to 1.0."]}, "structure": {"cell": {"a": 4.114}, "sites": [["Tl", "1a", 0, 0, 0], ["Br", "1b", 0.5, 0.5, 0.5]], "relaxed_in": "BEEF-vdW", "starting_structure": "a measured one from the Crystallography Open Database", "before_relaxation": {"space_group": "Pm-3m", "cell": {"a": 3.98}, "sites": [["Tl", "1a", 0, 0, 0], ["Br", "1b", 0.5, 0.5, 0.5]]}}, "values": {"volume_Å3_per_atom": 34.83, "density_g_per_cm3": 6.78, "formation_energy_eV_per_atom": -0.918, "band_gap_eV": 2.25, "least_direct_gap_eV": 2.25, "magnetic_order": "none"}, "measured": ["Measured at an unlisted temperature: a = 3.980 Å (Wyckoff, Crystal Structures, volume 1, 1963; COD 9008825). The relaxed volume is 10.4% larger."], "notes_on_the_results": {"notes": ["Relaxed TlBr: space group Pm-3m, 2 atoms in the primitive cell, 34.83 Å³ per atom, 6.78 g/cm³", "Neighbours: Tl has 8 Br at 3.56 Å [TlBr₈ cube]. Br has 8 Tl at 3.56 Å.", "Formation energy: −0.918 eV per atom, from hcp Tl (space group P6_3/mmc) and solid Br₂ (space group Cmce).", "Magnetism: no moments survive from a start with parallel spins.", "Band gap (BEEF-vdW): 2.25 eV, direct, at X. Spin–orbit coupling, which is left out, may narrow this gap. In our tests on 202 insulators with thallium, pooled over methods from PBE and r²SCAN to hybrids and G₀W₀, it took 0.15 eV off the gap in the median, and up to 1.0."]}, "run_times": {"this_calculation": ["VASP, BEEF-vdW single point (2 atoms, 5×5×5 k-mesh, spin-polarised, light settings): 28 s on 16 vCPUs (AMD EPYC).", "The learned potential PET-OMat, finite-difference Hessian to precondition DFT's relaxation, 2 runs (2 atoms): 7 s each on 4 vCPUs (AMD EPYC).", "VASP, BEEF-vdW relaxation, 2 runs (2 atoms, 3 steps): 37 s (5×5×5 k-mesh) and 49 s (250 k-points) on 16 vCPUs (AMD EPYC).", "VASP, BEEF-vdW single point with band energies (2 atoms, 128 k-points, bands at 71 k-points): 1.9 min on 16 vCPUs (AMD EPYC).", "Together these used 61 vCPU-minutes."]}}